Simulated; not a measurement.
{"formula": "K2NaCrF6", "space_group": "Fm-3m", "property": "dielectric response", "method": {"name": "r²SCAN+U (U = 1 eV on Cr) finite displacements for the vibrations and the Born charges, by forces and Berry phases, and HSE06 perturbation theory for the electronic permittivity, at 0 K, in its magnetic order", "program": "dft", "known_error": "In our tests of this method on magnetic insulators in which HSE06 gave a value, most of them with a U, the electronic permittivity was typically 5% from the measured one (12 crystals, whose mean errors reached 10%), and the static one typically 7% (15, many measured at room temperature, whose mean errors reached 21%)."}, "notes": ["Perturbation theory here doesn't take r²SCAN with spin, so the electronic permittivity is HSE06's, on the same structure.", "The indices and the reflectance, at normal incidence, hold well below the gap and above the vibrations, and the polarisability is by Clausius and Mossotti's relation.", "Tensors have x along a and y in the plane of a and b, and a Born tensor is that of the atom at its site's listed position, with a row for each direction of the field.", "The listed frequencies are harmonic, at Γ and transverse, with each degenerate set given once, and a negative one is imaginary. Stability away from Γ wasn't calculated.", "The remaining notes are on the crystal's structure and ground state.", "In our tests on five chlorides and bromides, the gap in r²SCAN with a U was up to 1.5 eV too narrow. We have tested no fluoride, whose gap may be several eV too narrow.", "r²SCAN+U can choose the wrong magnetic order, or give one to a crystal that really has none."], "caution": "Some of these results are doubtful; see the notes after them.", "values": {"static_permittivity": 6.8, "electronic_permittivity": 2.05, "ionic_permittivity": 4.75, "refractive_index": 1.43, "principal_refractive_indices": [1.432, 1.432, 1.432], "birefringence": 0.0, "reflectance_below_the_gap": 0.032, "electronic_polarisability_Å3_per_formula_unit": 8.66, "static_permittivity_tensor": [[6.8, 0, 0], [0, 6.8, 0], [0, 0, 6.8]], "electronic_permittivity_tensor": [[2.05, 0, 0], [0, 2.05, 0], [0, 0, 2.05]], "born_charges_e": [{"site": "K", "mean": 1.18}, {"site": "Na", "mean": 1.16}, {"site": "Cr", "mean": 2.8}, {"site": "F", "mean": -1.05, "tensor": [[-1.58, 0, 0], [0, -0.79, 0], [0, 0, -0.79]]}], "infrared_active_frequencies_cm-1": [112, 238, 317, 543], "permittivity_that_each_adds": [3.54, 0.68, 0.01, 0.52], "other_optical_frequencies_cm-1": [-11, 114, 186, 255, 461, 564], "highest_polar_longitudinal_frequency_cm-1": 615}, "structure": {"cell": {"a": 8.239}, "sites": [["K", "8c", 0.25, 0.25, 0.25], ["Na", "4a", 0, 0, 0], ["Cr", "4b", 0.5, 0.5, 0.5], ["F", "24e", 0.2682, 0, 0]], "relaxed_in": "r²SCAN+U (U = 1 eV on Cr)", "starting_structure": "a measured one from the Crystallography Open Database"}, "ground_state": {"method": "r²SCAN+U", "program": "dft", "energy_above_hull_meV_per_atom": 0, "magnetic_order": "ferromagnetic", "kind_of_order_is_decided_in_this_method": false}, "notes_on_the_results": {"notes": ["Of the 4.75 that the ions add to the mean permittivity, 3.54 comes from the vibration at 112 cm⁻¹ (kinetic energy 70% K and 22% F), 0.68 from that at 238 cm⁻¹ (66% Na and 32% F) and 0.52 from that at 543 cm⁻¹ (58% F and 41% Cr).", "The lowest optical vibration's kinetic energy is 100% F, and the highest one's 100% F.", "The lowest frequency is too near zero to tell whether the crystal would distort, since for such a vibration a real one under 29 cm⁻¹ can't be told from an imaginary one.", "The structure's symmetry forbids piezoelectricity.", "For comparison, the crystal was relaxed again and calculated wholly in PBEsol, with a U of 2.8 eV on Cr. Its volume there is 1.0% larger. Its gap on the k-mesh is then 3.68 eV. That gives a mean electronic permittivity of 2.20 and no firm static one, with the lowest vibration at 44i cm⁻¹. That relaxation, and any run in PBEsol with phonons or Berry phases, count in this record's times, but not in its values.", "The remaining notes are on the crystal's structure and ground state.", "The magnetic order is undecided, since the lowest states are too close to rank with confidence.", "The gap depends on the order: in r²SCAN+U and on the same k-points, another state, with opposed spins and no net moment, has a gap that is 0.07 eV wider."]}, "run_times": {"this_property": ["r²SCAN+U finite-difference Γ-point phonons with their ground state (10 atoms, 4×4×4 k-mesh, spin-polarised): 22 s on 16 vCPUs (Intel Xeon).", "r²SCAN+U single point with Berry-phase polarisation, 7 runs (10 atoms, 4×4×4 k-mesh, spin-polarised): 13 to 27 s each on 4 vCPUs (Intel Xeon), summing to 2.4 min.", "HSE06 single point (10 atoms, 16 k-points, spin-polarised): 6 s on 16 vCPUs (Intel Xeon).", "HSE06 DFPT permittivity and Born charges with their ground state (10 atoms, 16 k-points, further k-points of its own for the field's response, spin-polarised): 54 s on 16 vCPUs (Intel Xeon).", "PBEsol+U single point, 2 runs (10 atoms, spin-polarised): 6 s (4×4×4 k-mesh) and 10 s (7×7×7 k-mesh) on 4 vCPUs (AMD EPYC).", "PBEsol+U relaxation (10 atoms, 4×4×4 k-mesh, spin-polarised, 5 steps): 11 s on 4 vCPUs (AMD EPYC).", "PBEsol+U single point with band energies, 3 runs (10 atoms, 7×7×7 k-mesh, spin-polarised): from 10 s (bands at 26 k-points) to 12 s (bands at 34 k-points) on 4 vCPUs (AMD EPYC), summing to 33 s.", "PBEsol+U DFPT Γ-point phonons, permittivity and Born charges with their ground state (10 atoms, 4×4×4 k-mesh, further k-points of its own for the field's response, spin-polarised): 82 s on 4 vCPUs (Intel Xeon).", "Together these used 41 vCPU-minutes."]}}